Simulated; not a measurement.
{"title": "The residual resistivity of Mo (bcc) with I on sites of Mo, 3.0 for each 100 of all its sites", "composition, at.%": {"Mo": 97.0, "I": 3.0}, "the perfect crystal": "Mo (bcc), Im-3m (229)", "series": ["The residual resistivity of Mo (bcc) with I on sites of Mo", "The residual resistivity of Mo (bcc) with defects, about 3 for each 100 of all the crystal's sites", "The residual resistivity of metals with I on sites of the host, about 3 for each 100 of all the crystal's sites"], "method": "The Kubo–Greenwood formula, summed by our own script on the levels and velocities of plane-wave PAW DFT in VASP 6.6.1, in r²SCAN, PBEsol and LDA, all on structures that PBEsol relaxed at 400 eV on 2×2×2 k-points. Each method has one self-consistent run on each cell, on 8 other inequivalent k-points, at 400 eV, with a Gaussian smearing of 0.1 eV and the PBE PAW datasets Mo and I. The runs have no spin, and no moments were tried. A periodic cell conducts perfectly by itself, so each one's conductivity, as a mean over directions, was summed with an added scattering rate η of 0.1 to 0.5 eV (a Lorentzian's half width), and fitted to 1/(ρ + aη) + cη. The result is the cells' mean ρ, and the extrapolation is our own. The atoms are at rest, so it leaves out phonons, as well as grain boundaries, surfaces, spin–orbit coupling and localisation beyond the cell.", "structures found by": "Three supercells of different shapes each had 200 Mo sites. In each, 6 random Mo atoms were replaced by I. Each cell was shaken and relaxed on the learned potential PET-MAD, and PBEsol then relaxed its atoms and its cell. The disorder is frozen in, and wasn't annealed. We didn't calculate whether the crystal would hold so much, or would hold it in this form, so a real film may instead have other defects, clusters or a second phase.", "our tests": "We compared about 680 of our results with about 3 defects for each 100 sites, in PBEsol, with the dilute limit by another method and program, which they needn't match exactly. In hosts with ample carriers, about 530 defects with no spin gave a median of 0.99 times that limit, with four fifths between 0.78 and 1.22 times, and all between 0.3 and 2.5. Another 70 weak scatterers, whose limit is under 5 µΩ·cm, gave 0.8 to 2.3 times, and 34 that were run with spin 0.2 to 1.9. In semimetals and other hosts with few carriers, 46 gave 0.1 to 3.3 times. That leaves out the cases that we call unresolved and ten whose guests lay in another place, and no larger amount was compared. The functionals share these errors, so their spread is no bound on them.", "lab check": "This method narrowly passed its lab check on crystals. r²SCAN (or PBEsol, for three with moments) was off by a factor of 1.32 on average, where our limit for passing is 1.35, against the measured residual resistivities of 21 crystals with 2 to 26% of vacancies or solutes. It gave 0.6 to 1.3 times the measured value, but 3.5 times for one nitride whose perfect crystal is unstable. It put in the right order all ten pairs that differ only in amount, and whose measured values differ by over 20%. None had interstitials or exchanged atoms, and none was of NiAl, TiN, Ru, Mo, Rh or Ir.", "results": {"r²SCAN": {"the residual resistivity, in µΩ·cm": 27.9, "the same from each cell alone, µΩ·cm": [32.3, 25.6, 25.9], "the same from η of 0.2 to 0.6 eV, µΩ·cm": 29.9, "the same for the perfect crystal, which should give zero, µΩ·cm": 0.1, "states at the Fermi level, per eV and atom": 0.56, "the perfect crystal's states there": 0.52}, "PBEsol": {"the residual resistivity, in µΩ·cm": 26.7, "the same from each cell alone, µΩ·cm": [29.7, 24.8, 25.6], "the same from η of 0.2 to 0.6 eV, µΩ·cm": 28.6, "the same for the perfect crystal, which should give zero, µΩ·cm": 0.1, "states at the Fermi level, per eV and atom": 0.61, "the perfect crystal's states there": 0.57}, "LDA": {"the residual resistivity, in µΩ·cm": 26.4, "the same from each cell alone, µΩ·cm": [29.1, 24.5, 25.6], "the same from η of 0.2 to 0.6 eV, µΩ·cm": 28.3, "the same for the perfect crystal, which should give zero, µΩ·cm": 0.1, "states at the Fermi level, per eV and atom": 0.62, "the perfect crystal's states there": 0.57}}, "the methods' range, as % of their mean": 6, "the resistivity over the number of defects for each 100 of all the sites, µΩ·cm": {"r²SCAN": 9.3, "PBEsol": 8.9, "LDA": 8.8}, "each element's rough share of the states at the Fermi level within the atoms' spheres, in r²SCAN, %": {"Mo": 99, "I": 1}, "the relaxed cells, in PBEsol": {"density, g/cm³": 10.5, "the perfect crystal's density, g/cm³": 10.5, "swelling over the perfect crystal with as many sites, % by volume (unsure by 0.5 points or more)": 0.9, "the largest principal strain of any cell against the perfect crystal, at equal volumes, % (unsure by up to 2 points)": 0.1, "rms move of the atoms from their sites, Å": 0.04, "shortest and typical distance from an atom of the first element to the nearest of the second, Å": {"I–I": [3.06, 5.3], "I–Mo": [2.61, 2.73], "Mo–Mo": [2.61, 2.67]}}, "the first cell": {"vectors, Å": [[-3.128, -6.259, -12.524], [3.133, -12.526, 6.265], [-14.105, -1.565, 4.704]], "atoms, Å": [["Mo", -9.42, -18.7, -3.12], ["Mo", -7.82, -17.15, -4.7], ["Mo", -6.25, -15.65, -6.26], ["Mo", -6.23, -18.73, -3.1], ["Mo", -4.68, -17.21, -4.69], ["Mo", -3.13, -15.65, -6.26], ["Mo", -1.57, -14.09, -7.82], ["Mo", -1.56, -17.22, -4.69], ["Mo", -14.1, -14.1, -4.67], ["Mo", -12.54, -12.54, -6.23], ["Mo", -14.11, -17.22, -1.56], ["Mo", -12.55, -15.65, -3.13], ["Mo", -10.98, -14.09, -4.7], ["Mo", -9.42, -12.54, -6.28], ["Mo", -7.82, -10.95, -7.88], ["Mo", -6.24, -9.39, -9.39], ["Mo", -4.69, -7.83, -10.95], ["Mo", -12.54, -18.79, 0.02], ["Mo", -10.99, -17.23, -1.58], ["Mo", -9.42, -15.64, -3.17], ["Mo", -7.82, -14.14, -4.69], ["Mo", -6.23, -12.55, -6.28], ["Mo", -4.69, -10.96, -7.83], ["Mo", -3.13, -9.39, -9.38], ["Mo", -7.79, -17.23, -1.57], ["Mo", -6.25, -15.65, -3.12], ["Mo", -4.68, -14.09, -4.7], ["Mo", -3.11, -12.53, -6.26], ["Mo", -1.55, -10.96, -7.82], ["Mo", -4.69, -17.22, -1.57], ["Mo", -3.13, -15.65, -3.13], ["Mo", -1.56, -14.09, -4.69], ["Mo", -0.01, -15.66, -3.12], ["Mo", -15.68, -9.39, -6.23], ["Mo", -14.14, -7.8, -7.77], ["Mo", -14.1, -10.96, -4.67], ["Mo", -12.55, -9.38, -6.19], ["Mo", -10.95, -7.83, -7.74], ["Mo", -14.11, -14.09, -1.55], ["Mo", -12.54, -12.53, -3.11], ["Mo", -11.02, -10.96, -4.67], ["Mo", -9.42, -9.37, -6.26], ["Mo", -7.81, -7.81, -7.82], ["Mo", -6.25, -6.25, -9.38], ["Mo", -12.6, -15.66, 0.02], ["Mo", -10.99, -14.06, -1.59], ["Mo", -9.43, -12.54, -3.1], ["Mo", -6.23, -9.36, -6.29], ["Mo", -4.69, -7.83, -7.83], ["Mo", -3.12, -6.26, -9.39], ["Mo", -10.99, -17.25, 1.6], ["Mo", -7.8, -14.07, -1.57], ["Mo", -6.24, -12.55, -3.11], ["Mo", -4.63, -10.95, -4.69], ["Mo", -3.12, -9.39, -6.26], ["Mo", -1.57, -7.82, -7.81], ["Mo", -7.81, -17.24, 1.6], ["Mo", -6.21, -15.67, 0.0], ["Mo", -4.69, -14.09, -1.58], ["Mo", -3.12, -12.53, -3.13], ["Mo", -1.57, -10.95, -4.7], ["Mo", -3.12, -15.66, 0.0], ["Mo", -1.57, -14.09, -1.56], ["Mo", -0.01, -12.52, -3.13], ["Mo", 0.01, -15.66, 0.0], ["Mo", -14.11, -7.83, -4.67], ["Mo", -12.54, -6.31, -6.24], ["Mo", -14.1, -10.96, -1.55], ["Mo", -12.55, -9.4, -3.11], ["Mo", -10.96, -7.82, -4.66], ["Mo", -9.4, -6.26, -6.26], ["Mo", -12.55, -12.52, 0.01], ["Mo", -10.98, -10.94, -1.55], ["Mo", -9.43, -9.36, -3.09], ["Mo", -7.82, -7.76, -4.69], ["Mo", -6.27, -6.25, -6.26], ["Mo", -4.7, -4.69, -7.83], ["Mo", -12.55, -15.66, 3.16], ["Mo", -11.0, -14.07, 1.6], ["Mo", -9.42, -12.47, 0.01], ["Mo", -7.83, -10.95, -1.51], ["Mo", -6.24, -9.36, -3.12], ["Mo", -4.68, -7.81, -4.7], ["Mo", -3.14, -6.27, -6.26], ["Mo", -9.41, -15.65, 3.2], ["Mo", -7.81, -14.07, 1.59], ["Mo", -6.28, -12.55, -0.01], ["Mo", -4.68, -10.96, -1.62], ["Mo", -3.12, -9.38, -3.13], ["Mo", -1.56, -7.82, -4.68], ["Mo", -6.27, -15.67, 3.13], ["Mo", -4.69, -14.14, 1.56], ["Mo", -3.11, -12.55, -0.03], ["Mo", -1.55, -10.96, -1.57], ["Mo", 0.0, -9.41, -3.13], ["Mo", -1.55, -14.1, 1.56], ["Mo", 0.01, -12.53, -0.01], ["Mo", 1.57, -14.09, 1.57], ["Mo", -15.67, -6.26, -3.13], ["Mo", -14.11, -7.84, -1.57], ["Mo", -12.54, -6.27, -3.11], ["Mo", -12.54, -9.39, 0.01], ["Mo", -10.96, -7.83, -1.56], ["Mo", -9.41, -6.25, -3.13], ["Mo", -7.81, -4.7, -4.7], ["Mo", -12.54, -12.53, 3.14], ["Mo", -10.97, -10.96, 1.58], ["Mo", -9.42, -9.39, 0.01], ["Mo", -7.83, -7.83, -1.55], ["Mo", -6.27, -6.25, -3.12], ["Mo", -4.69, -4.7, -4.69], ["Mo", -10.97, -14.09, 4.71], ["Mo", -9.41, -12.53, 3.16], ["Mo", -7.89, -10.95, 1.58], ["Mo", -6.3, -9.36, -0.01], ["Mo", -4.7, -7.82, -1.58], ["Mo", -3.14, -6.27, -3.14], ["Mo", -1.57, -4.69, -4.71], ["Mo", -9.43, -15.66, 6.25], ["Mo", -7.84, -14.08, 4.69], ["Mo", -6.3, -12.55, 3.14], ["Mo", -3.11, -9.37, -0.03], ["Mo", -1.58, -7.84, -1.56], ["Mo", -4.7, -14.1, 4.63], ["Mo", -3.11, -12.55, 3.15], ["Mo", -1.5, -10.95, 1.57], ["Mo", 0.0, -9.39, 0.0], ["Mo", -1.56, -14.08, 4.68], ["Mo", 0.0, -12.53, 3.13], ["Mo", -12.54, -12.54, 6.27], ["Mo", -14.11, -4.7, -1.56], ["Mo", -14.13, -7.85, 1.55], ["Mo", -12.54, -6.26, -0.04], ["Mo", -10.95, -4.69, -1.56], ["Mo", -12.55, -9.47, 3.14], ["Mo", -10.95, -7.87, 1.54], ["Mo", -9.4, -6.28, -0.02], ["Mo", -7.83, -4.71, -1.58], ["Mo", -6.26, -3.15, -3.15], ["Mo", -10.97, -10.97, 4.71], ["Mo", -9.42, -9.4, 3.14], ["Mo", -7.82, -7.84, 1.57], ["Mo", -6.27, -6.25, 0.0], ["Mo", -4.7, -4.69, -1.57], ["Mo", -3.14, -3.12, -3.14], ["Mo", -11.0, -14.07, 7.83], ["Mo", -9.41, -12.52, 6.28], ["Mo", -7.84, -10.96, 4.71], ["Mo", -6.3, -9.38, 3.16], ["Mo", -4.69, -7.77, 1.56], ["Mo", -3.14, -6.25, 0.0], ["Mo", -1.63, -4.7, -1.57], ["Mo", -7.92, -14.07, 7.81], ["Mo", -6.3, -12.49, 6.23], ["Mo", -4.69, -10.94, 4.75], ["Mo", -3.1, -9.37, 3.16], ["Mo", -1.55, -7.82, 1.57], ["Mo", -0.03, -6.29, 0.03], ["Mo", -3.08, -12.48, 6.23], ["Mo", -1.55, -10.94, 4.69], ["Mo", 0.02, -9.39, 3.13], ["Mo", 0.01, -12.52, 6.26], ["Mo", 1.57, -10.95, 4.7], ["Mo", -14.14, -4.67, 1.54], ["Mo", -10.99, -4.72, 1.52], ["Mo", -9.42, -3.14, -0.09], ["Mo", -12.54, -9.4, 6.28], ["Mo", -10.94, -7.86, 4.74], ["Mo", -9.33, -6.34, 3.13], ["Mo", -7.81, -4.77, 1.55], ["Mo", -6.22, -3.16, -0.05], ["Mo", -10.97, -10.96, 7.84], ["Mo", -9.41, -9.4, 6.27], ["Mo", -7.81, -7.85, 4.71], ["Mo", -6.26, -6.27, 3.13], ["Mo", -4.68, -4.71, 1.57], ["Mo", -3.12, -3.13, 0.0], ["Mo", -1.58, -1.56, -1.57], ["Mo", -9.42, -12.51, 9.41], ["Mo", -7.85, -10.95, 7.83], ["Mo", -6.29, -9.38, 6.27], ["Mo", -4.69, -7.81, 4.7], ["Mo", -3.12, -6.26, 3.13], ["Mo", -1.57, -4.69, 1.57], ["Mo", -0.03, -3.11, 0.03], ["Mo", -1.57, -7.83, 4.69], ["Mo", -0.01, -6.27, 3.15], ["Mo", -12.62, -3.04, 3.14], ["Mo", -12.56, -6.28, 6.35], ["Mo", -11.0, -4.73, 4.78], ["Mo", -7.81, -4.74, 4.75], ["Mo", -6.18, -3.14, 3.14], ["Mo", -4.62, -1.57, 1.56], ["Mo", -0.02, -18.77, -6.25], ["I", -7.83, -10.96, -4.7], ["I", -9.4, -15.65, 0.01], ["I", -4.7, -10.96, 1.57], ["I", -12.54, -6.27, 3.14], ["I", -9.51, -3.24, 3.23], ["I", -7.74, -1.47, 1.48]]}, "run_times": ["relaxations with the learned potential PET-MAD, and not DFT, 4 runs (200 atoms): 20 to 41 s each on 4 vCPUs (AMD EPYC).", "PBEsol relaxation, in VASP, 8 runs (200 atoms): 359 to 3,148 s each on 32 vCPUs (AMD EPYC, Intel Xeon).", "r²SCAN single point with optical matrix elements, in VASP, 6 runs (200 atoms): 2,181 to 3,607 s each on 32 vCPUs (AMD EPYC, Intel Xeon).", "PBEsol single point with optical matrix elements, in VASP, 6 runs (200 atoms): 1,168 to 3,356 s each on 32 vCPUs (AMD EPYC, Intel Xeon).", "LDA single point with optical matrix elements, in VASP, 6 runs (200 atoms): 1,130 to 2,793 s each on 32 vCPUs (AMD EPYC, Intel Xeon)."]}